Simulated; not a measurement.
{"formula": "CaIrSi3", "space_group": "I4mm", "property": "relaxed structure and formation energy", "method": {"name": "r²SCAN", "program": "dft", "known_error": "On alloys and other crystals with few anions or none in our tests, it missed measured formation enthalpies by 0.05 eV per atom and volumes by 1.5% on average."}, "notes": ["A learned potential took the relaxation's first steps, and DFT finished it. No distortion of lower symmetry was looked for, except any that an order of spins or orbitals brings, so the crystal may be unstable against one.", "The values with spin–orbit coupling rest on a further run, with no atom moved. All the others leave it out.", "The hull is built from a list of measured and predicted phases of these elements, in the same method. Most of those were relaxed by a learned potential and then loosely by DFT, which in a few left the potential's cell as it was.", "In our tests the cohesive energies of 22 transition metals missed by 0.4 eV per atom on average, and a compound carries its elements' errors in proportion.", "The states at the Fermi level are averaged over about 0.1 eV.", "A label such as Si1 counts that element's sites, in the structure's order.", "The formation energy is relative to fcc Ca, fcc Ir and diamond Si.", "Our list of phases has no other structure of this formula, so none was compared."], "values": {"formation_energy_eV_per_atom": -0.666, "energy_above_hull_meV_per_atom": 0, "cohesive_energy_eV_per_atom": 5.31, "band_gap_eV": 0.0, "states_at_fermi_level_per_eV_per_atom": 0.37, "unenhanced_sommerfeld_coefficient_mJ_per_K2_per_mol_of_atoms": 0.87, "density_g_per_cm3": 6.08, "volume_Å3_per_atom": 17.3, "magnetic_order": "none", "formation_energy_with_spin_orbit_eV_per_atom": -0.661, "band_gap_with_spin_orbit_eV": 0.0, "states_at_fermi_level_with_spin_orbit_per_eV_per_atom": 0.38, "dimensions_of_bonding": 3, "is_polar": true, "nearest_neighbours_Å": {"Ir–Si": 2.35, "Ca–Si": 3.09}, "neighbours": {"Ca": "12 Si (4 at 3.09, 4 at 3.17 and 4 at 3.31 Å) and 4 Ir at 3.30 Å", "Ir": "5 Si (1 at 2.35 and 4 at 2.37 Å) and 4 Ca at 3.30 Å", "Si1": "1 Ir at 2.35 Å, 4 Si at 2.57 Å and 4 Ca at 3.09 Å", "Si2": "2 Ir at 2.37 Å, 2 Si at 2.57 Å and 4 Ca (2 at 3.17 and 2 at 3.31 Å) [4 more Si at 2.96 Å]"}, "lowest_mixture_of_other_formulas": [{"formula": "Ca2Ir3Si5", "space_group": "C2/c", "share_of_atoms": 0.667, "formation_energy_eV_per_atom": -0.862, "structure_is_from": "Alexandria"}, {"formula": "CaSi2", "space_group": "R-3m", "share_of_atoms": 0.2, "formation_energy_eV_per_atom": -0.431, "structure_is_from": "the Materials Project"}, {"formula": "Si", "share_of_atoms": 0.133}], "energy_above_that_mixture_meV_per_atom": -5}, "measured": ["The measured Debye temperature is 314 K, from the low-temperature heat capacity, on single crystals (Eguchi et al., arXiv:1208.4226, 2012).", "The measured electron–phonon coupling is 0.56, by McMillan's formula, from the critical temperature, on single crystals (Eguchi et al., arXiv:1208.4226, 2012).", "The measured superconducting critical temperature is 3.6 K, from the specific heat's onset, on a multiphase polycrystal (Eguchi et al., arXiv:1006.4807, 2010).", "The measured Sommerfeld coefficient is 6.6 mJ/K² per mole of formula units, from 0.35 to 5 K, by heat capacity, on single crystals (Eguchi et al., arXiv:1208.4226, 2012).", "Measured: Sommerfeld coefficient 1.32 mJ/(K² mol of atoms) (from 0.35 to 5 K, by heat capacity, on single crystals)."], "structure": {"cell": {"a": 4.183, "c": 9.885}, "sites": [["Ca", "2a", 0, 0, 0], ["Ir", "2a", 0, 0, 0.3524], ["Si", "2a", 0, 0, 0.5901], ["Si", "4b", 0, 0.5, 0.2406]], "relaxed_in": "r²SCAN", "before_relaxation": {"source": "a calculated one from the Materials Project", "space_group": "I4mm", "cell": {"a": 4.189, "c": 9.887}, "sites": [["Ca", "2a", 0, 0, 0], ["Ir", "2a", 0, 0, 0.3529], ["Si", "2a", 0, 0, 0.591], ["Si", "4b", 0, 0.5, 0.2409]]}}, "notes_on_the_results": {"notes": ["The relaxed crystal is itself among the listed phases, one from the Materials Project, and the Materials Project or the COD lists a sample in its space group.", "No moments survive from a start with parallel spins."]}, "run_times": {"relaxation_and_ground_state": ["r²SCAN single point, 4 runs (5 atoms): from 3 s (400 k-points, light settings) to 11 s (400 k-points, spin-polarised, light settings) on 4 vCPUs, summing to 30 s.", "r²SCAN relaxation (5 atoms, 512 k-points, 5 steps): 18 s on 4 vCPUs (AMD EPYC).", "r²SCAN relaxation (5 atoms, 1,125 k-points, 4 steps): 18 s on 16 vCPUs (AMD EPYC).", "r²SCAN single point with band energies (5 atoms, 512 k-points, bands at 284 k-points): 19 s on 4 vCPUs (Intel Xeon).", "r²SCAN single point with density of states (5 atoms, 243 k-points, 1,944-point k-mesh for the density of states): 5 s on 4 vCPUs (AMD EPYC).", "r²SCAN+SOC single point with density of states (5 atoms, 243 k-points, 1,944-point k-mesh for the density of states): 19 s on 16 vCPUs (AMD EPYC).", "Together these used 15 vCPU-minutes."]}}